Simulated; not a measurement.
{"formula": "Sr3Al2Sn3", "space_group": "Cmcm", "property": "relaxed structure and formation energy", "method": {"name": "r²SCAN", "program": "dft", "known_error": "On alloys and other crystals with few anions or none in our tests, it missed measured formation enthalpies by 0.05 eV per atom and volumes by 1.5% on average. Its competing phases and elements may have used any of our builds. Put on one zero, their energies agreed within 0.13 meV per atom in nine of ten, but about one magnetic run in fifty ended in another state."}, "notes": ["A learned potential took the relaxation's first steps, and DFT finished it. No distortion of lower symmetry was looked for, except any that an order of spins or orbitals brings, so the crystal may be unstable against one.", "The values with spin–orbit coupling rest on a further run, with no atom moved. All the others leave it out.", "The hull is built from a list of measured and predicted phases of these elements, in the same method. Most of those were relaxed by a learned potential and then loosely by DFT, which in a few left the potential's cell as it was.", "The states at the Fermi level are averaged over about 0.1 eV.", "A label such as Sr1 counts that element's sites, in the structure's order.", "The formation energy is relative to fcc Sr (ferromagnetic in r²SCAN, unlike the real metal; the moments lower that metal by about 8 meV per Sr atom), fcc Al and grey Sn.", "Our list of phases has no other structure of this formula, so none was compared.", "r²SCAN puts grey tin, the reference for Sn, about 0.1 eV per atom too far below white tin, the metal (against the real difference in Mehl et al., arXiv:2010.07168). So a metal's formation energy can be about 0.1 eV too high for each Sn atom, as our fit to measured intermetallics also finds, with a wide scatter. That changes its energy above the hull only where elemental Sn is a competing phase."], "values": {"formation_energy_eV_per_atom": -0.553, "energy_above_hull_meV_per_atom": 43, "cohesive_energy_eV_per_atom": 3.35, "band_gap_eV": 0.0, "states_at_fermi_level_per_eV_per_atom": 0.19, "unenhanced_sommerfeld_coefficient_mJ_per_K2_per_mol_of_atoms": 0.45, "density_g_per_cm3": 4.7, "volume_Å3_per_atom": 29.72, "magnetic_order": "none", "formation_energy_with_spin_orbit_eV_per_atom": -0.554, "band_gap_with_spin_orbit_eV": 0.0, "states_at_fermi_level_with_spin_orbit_per_eV_per_atom": 0.19, "dimensions_of_bonding": 3, "is_polar": false, "nearest_neighbours_Å": {"Al–Sn": 2.81, "Sr–Sn": 3.25, "Sr–Al": 3.4}, "neighbours": {"Sr1": "5 Sn (2 at 3.25, 2 at 3.47 and 1 at 3.71 Å), 4 Al at 3.54 Å and 6 Sr (2 at 4.12 and 4 at 4.32 Å)", "Sr2": "4 Al (2 at 3.40, 1 at 3.81 and 1 at 3.92 Å), 7 Sn at 3.42 to 3.78 Å and 4 Sr (1 at 3.84, 1 at 4.12 and 2 at 4.32 Å)", "Al": "4 Sn (2 at 2.81, 1 at 2.82 and 1 at 2.84 Å) and 5 Sr (2 at 3.40, 2 at 3.54 and 1 at 3.81 Å)", "Sn1": "2 Al at 2.84 Å (116° apart) and 7 Sr (4 at 3.42, 2 at 3.47 and 1 at 3.71 Å)", "Sn2": "3 Al (2 at 2.81 and 1 at 2.82 Å), 6 Sr at 3.25 to 3.78 Å and 1 Sn at 3.75 Å"}, "shortest_distances_of_other_pairs_Å": {"Al–Al": 4.0}, "lowest_mixture_of_other_formulas": [{"formula": "SrSn", "space_group": "Cmcm", "share_of_atoms": 0.75, "formation_energy_eV_per_atom": -0.795, "structure_is_from": "the Materials Project"}, {"formula": "Al", "share_of_atoms": 0.25}], "energy_above_that_mixture_meV_per_atom": 43}, "structure": {"cell": {"a": 4.772, "b": 12.452, "c": 16.004}, "sites": [["Sr", "4c", 0, 0.1559, 0.25], ["Sr", "8f", 0, 0.4316, 0.1074], ["Al", "8f", 0, 0.2629, 0.5996], ["Sn", "4c", 0, 0.8583, 0.25], ["Sn", "8f", 0, 0.1379, 0.0472]], "relaxed_in": "r²SCAN", "before_relaxation": {"source": "a calculated one from the Alexandria database", "space_group": "Cmcm", "cell": {"a": 4.792, "b": 12.381, "c": 16.092}, "sites": [["Sr", "4c", 0, 0.1538, 0.25], ["Sr", "8f", 0, 0.4315, 0.1088], ["Al", "8f", 0, 0.2648, 0.6003], ["Sn", "4c", 0, 0.8593, 0.25], ["Sn", "8f", 0, 0.1343, 0.0456]]}}, "notes_on_the_results": {"notes": ["No moments survive from a start with parallel spins.", "It has no gap, as the valence and conduction bands overlap, by at least 0.35 eV.", "With spin–orbit coupling it has no gap, as the valence and conduction bands overlap by at least 0.31 eV. Without it there is none, as they overlap by at least 0.35 eV. The two overlaps come from different k-points, so a change in them needn't all be the coupling's."]}, "run_times": {"relaxation_and_ground_state": ["The learned potential PET-MAD, first guess at the structure, which DFT may not use (16 atoms): 11 s on 4 vCPUs (AMD EPYC).", "r²SCAN single point, 2 runs (16 atoms): 14 s (80 k-points, light settings) and 31 s (24 k-points, spin-polarised) on 4 vCPUs (AMD EPYC).", "r²SCAN single point, 2 runs (16 atoms): 11 s (80 k-points, spin-polarised, light settings) and 28 s (192 k-points) on 16 vCPUs.", "r²SCAN relaxation (16 atoms, 96 k-points, 7 steps): 23 s on 16 vCPUs (AMD EPYC).", "r²SCAN single point with band energies, 3 runs (16 atoms, 120 k-points): from 13 s (bands at 39 k-points) to 24 s (bands at 112 k-points) on 16 vCPUs (AMD EPYC), summing to 50 s.", "r²SCAN single point with density of states (16 atoms, 54 k-points, 432-point k-mesh for the density of states): 19 s on 16 vCPUs (AMD EPYC).", "r²SCAN+SOC single point with density of states (16 atoms, 54 k-points, 432-point k-mesh for the density of states): 64 s on 16 vCPUs (AMD EPYC).", "r²SCAN+SOC single point with band energies (16 atoms, 54 k-points, bands at 13 k-points): 29 s on 16 vCPUs (AMD EPYC).", "Together these used 63 vCPU-minutes."]}}